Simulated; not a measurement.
{"formula": "LaTiAs", "space_group": "P4/nmm", "property": "optical response and colour of a metal", "method": {"name": "r²SCAN", "program": "dft", "known_error": "In our tests on 21 metals, its reflectance near 633 nm missed the measured one by 4 percentage points in the median, but by 19 to 28 in copper, TiN and AuAl₂, and in an earlier test by 38 in VN."}, "notes": ["The spectrum is that of independent particles, without local fields or spin–orbit coupling. The free electrons' damping isn't calculated, but taken as 0.1 eV. The transitions between bands are smeared by 0.1 eV, and their lifetimes, which would smooth peaks and dips, are left out.", "A reflectance is a flat surface's at normal incidence, and the colour is that of its mirror reflection in daylight. They and ε are means over polarisations. The film is free-standing and has that mean ε, and the sunlight is AM1.5G. The sphere is far smaller than the wavelength, and a value for a range is a mean over photon energy. The dip is the lowest clear local minimum from 390 to 750 nm, and its place is only rough.", "These are the figures of the magnetic order that is given, and can change much with that order. The plasma energy and colour can be far off if the moments are false. r²SCAN misplaces the f levels of La, so the transitions from or to them are unreliable.", "The lowest plasmon is taken as the first energy at which ε₁ rises through zero with an ε₂ under 2, or under 5 if that zero is sharp. The strongest peak of energy loss can lie far higher. Over 8 eV ε₁ often grazes zero, so the plasmon can be many eV wide, and another zero could have counted. Its energy hasn't been tested against measurement.", "The remaining notes are on the crystal's structure and ground state.", "r²SCAN can give a metal moments that are too large, or that the real one lacks, and can choose the wrong order."], "structure": {"origin_choice": 2, "cell": {"a": 4.062, "c": 8.369}, "sites": [["La", "2c", 0.25, 0.25, 0.349], ["Ti", "2a", 0.75, 0.25, 0], ["As", "2c", 0.25, 0.25, 0.788]], "relaxed_in": "r²SCAN", "starting_structure": "a calculated one from the Alexandria database"}, "values": {"unscreened_plasma_energy_of_free_electrons_eV": 2.1, "least_unscreened_plasma_energy_over_polarisations_eV": 1.6, "polarisation_of_plasmon_and_onset": "across c", "lowest_plasmon_eV": 14.62, "interband_onset_eV": null, "reflectance_percent": {"450 nm": 34, "550 nm": 42, "633 nm": 45, "650 nm": 45}, "permittivity_at_633_nm": {"ε1": 2.7, "ε2": 13}, "dip_in_reflectance": {"wavelength_nm": 440, "reflectance_percent": 33}, "interband_ε2": {"0.5 eV": 37, "0.75 eV": 33, "1 eV": 31, "1.25 eV": 26, "1.5 eV": 21, "2 eV": 13, "3 eV": 9.2, "5 eV": 12}, "colour_CIELAB": {"L*": 71, "a*": 1, "b*": 9, "C*": 9}, "sunlight_absorbed_by_an_opaque_piece_percent": 52, "daylight_through_a_10_nm_film_percent": 36, "width_of_hyperbolic_range_eV": 0.0, "absorption_of_a_small_sphere_in_water_um2_per_um3": {"400 to 700 nm": 18, "700 to 1350 nm": 6.3}, "mean_interband_ε2_from_800_to_2500_nm": 30}, "ground_state": {"method": "r²SCAN", "program": "dft", "energy_above_hull_meV_per_atom": 140, "magnetic_order": "antiferromagnetic"}, "notes_on_the_results": {"notes": ["The free electrons' plasma energy is 2.10 eV (2.3 across c and 1.6 along c). The plasmon is given for light polarised across c, where the crystal conducts best. That polarisation's ε₁ first rises through zero at 0.32 eV, but with an ε₂ of 34 that is too damped to count as a plasmon. The lowest zero that is sharp, or has little loss, is the plasmon at 14.62 eV.", "Up to 8 eV, the mean ε₂ of the transitions between bands has local peaks of 44 at 0.6 eV and 13 at 4.6 eV. For light polarised across c, the ε₂ of the transitions between bands is already over 1 at 0.3 eV, the lowest energy that is looked at, so no onset is given. A clear window, in which it stays under 1 just above the plasmon, is looked for only where the plasmon lies under 5 eV.", "At 633 nm, by axis, ε is 4.6 + 14i across c and −1.2 + 12i along c. Depending on the polarisation, it reflects 44% across c and 47% along c, a contrast of 4 points by the unrounded values.", "The absorption of a small sphere of it in water has no strong, clear peak between 0.5 and 5 eV, but rises to 42 μm² per μm³ by 5 eV. The sphere's plasmon needs ε₁ near −3.5 and a small ε₂.", "From 1.34 eV to 2.20 eV, ε₁ is negative for one polarisation and positive for another, and that is the widest of several such stretches. But to count as hyperbolic it has to be larger in size than ε₂ in both, and no such range is 0.05 eV wide. Within that stretch it comes nearest at 1.78 eV, where ε is 3.0 + 14i across c and −2.6 + 13i along c."]}, "run_times": {"this_property": ["r²SCAN single point with independent-particle optics (6 atoms, 576 k-points, 113 bands, k·p interpolation between the k-points, spin-polarised): 4.2 min on 4 vCPUs (Intel Xeon)."]}}